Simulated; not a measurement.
{"formula": "GaO", "space_group": "P4_12_12", "property": "point defect", "of": {"defect": "Ga vacancy"}, "method": {"name": "r²SCAN supercell at one k-point, searched from several starting structures in PBEsol, corrected for its size, and set against HSE06's band edges", "program": "VASP 6.6.1, with our DFT code for the band edges and the permittivity, and pydefect 0.10.1 for the correction"}, "notes": ["Charges from +3 to −3 were calculated, in a supercell of 64 atoms whose images lie 10.7 Å apart. There, at one mean-value k-point, away from Γ, VASP relaxed 21 defect structures with PBEsol, and then, with r²SCAN, the best at each charge that the defect held. A relaxation stops, often at its first step in the second functional, once it is predicted to gain under 4 meV more in the first or 8 meV in the second, and that gain is counted. One that runs out of steps may have up to 50 meV left. The size correction (after Kumagai and Oba) uses a static permittivity of 6.7 to 7.2 by axis.", "Only the nearest neighbours are listed, so longer bonds may be left out.", "The remaining notes are on the crystal's structure and ground state.", "The crystal lies 61 meV per atom above another structure of this formula, one from our own calculations in space group Pbca.", "The gap in r²SCAN is typically 20 to 30% too narrow, by our tests."], "caution": "Some of these results are doubtful; see the notes after them.", "structure": {"cell": {"a": 5.351, "c": 8.961}, "sites": [["Ga", "8b", 0.0532, 0.1641, 0.1523], ["O", "8b", 0.0587, 0.7375, 0.4604]], "relaxed_in": "r²SCAN", "starting_structure": "a calculated one from the Alexandria database"}, "values": {"stable_charges": null, "transition_levels": null, "formation_energy_with_fermi_level_at_valence_band_top_eV": null, "formation_energy_with_fermi_level_in_mid_gap_eV": null}, "ground_state": {"method": "r²SCAN", "program": "our DFT code", "energy_above_hull_meV_per_atom": 61, "magnetic_order": "none"}, "notes_on_the_results": {"notes": ["The band edges are HSE06's, by our DFT code, 4.9 eV apart. Aligned by the mean electrostatic potential, HSE06's valence-band top lies 0.42 eV below r²SCAN's, and its conduction-band bottom 0.36 eV above r²SCAN's, whose gap is 4.08 eV with the supercell's settings. Unless it is said below, a deep level stays put while those edges move, so its depth changes by that edge's shift.", "The defect's levels aren't settled, since at a charge of +3 the whole cell rearranged. Started from the same rearrangement, the perfect supercell gains nothing that matters in PBEsol, so the rearrangement is the defect's own, and reaches too far for this cell.", "The study goes on without counting those runs of the defect, so none of the numbers below is settled. As the Fermi level rises through the gap, the defect's charge goes from +3 to +1, then −1, then −2, then −3. (+3/+1) lies 0.19 eV above the valence-band top and 4.68 eV below the conduction-band bottom. It takes more than one electron at once (negative U), and there the charge +2 lies 0.26 eV higher. (+1/−1) isn't settled: at a charge of 0, the search for a trapped hole found only one that has at most a quarter of its orbital on any one atom, and whose depth this method can't give. Such a carrier can still be a small polaron that one atom shares with its neighbours. By r²SCAN or r²SCAN+rVV10, with the self-interaction taken out, most that we examined had over two thirds of their orbital on seven atoms. Whatever that state's energy, the charges +1 and −1 cross 1.86 eV above the valence-band top and 3.01 eV below the conduction-band bottom, so the acceptor level is at least that deep. The charge of +1 may not be stable at all, since the state at a charge of 0 may lie lower. (−1/−2) lies 3.34 eV above the valence-band top and 1.53 eV below the conduction-band bottom. (−2/−3) lies 3.94 eV above the valence-band top and 0.92 eV below the conduction-band bottom.", "At a charge of +1, one Ga atom nearby moves 1.5 Å, to lie between two empty sites, and then has 4 O at 1.94 Å. At a charge of +3, one Ga atom nearby moves 1.3 Å, to lie between two empty sites, and then has 4 O at 1.84 to 1.95 Å. At a charge of −1, one O atom nearby moves 1.6 Å, and then has 2 Ga at 1.81 to 1.87 Å, while one other O atom moves 0.9 Å. At a charge of −2, with one unpaired electron and 57% of the atoms' spin on one Ga, one Ga atom nearby moves 1.0 Å, to lie between two empty sites, and then has 3 O at 1.80 to 2.10 Å. At a charge of −3, its 3 nearest O (at first 1.86 to 1.92 Å away) move by up to 0.7 Å outwards.", "Formation energy, not settled: 4.38 eV with the Fermi level in mid-gap (2.73 eV at the valence-band top and −0.49 eV at the conduction-band bottom), under the conditions of growth that favour the defect most, with a chemical potential, counted from the element at 0 K, of 0.00 eV for Ga, in equilibrium with elemental Ga. Where the energy is below zero, the defect would form until it had moved the Fermi level. These energies put the crystal 31 meV per atom above its competing phases of other formulas, so it is taken as level with them, which narrows the chemical potentials' range or fixes them.", "At a charge of −2 the defect can capture a hole from the valence-band top, which frees 3.34 eV. Its luminescence isn't settled, since its levels aren't, so these numbers are only for information. The atoms then move, by 10.2 amu^½ Å in mass-weighted distance, and give 1.42 eV to phonons, so the emission peaks at 1.91 eV. Of that relaxation, 0.18 eV is the correction for the cell's size, mostly for the ions' polarisation beyond it. The motion and its forces are only those within the cell. By the forces that set off that motion, the phonons' mean energy is 35 meV, and so the Huang–Rhys factor is 41. That makes the band 0.52 eV wide at half its height in the cold, and 0.68 eV at 300 K. The two states' parabolas cross 0.64 eV up, which is the classical barrier to capture without light. Any error in HSE06's gap passes into these energies.", "At a charge of +3 at least one starting structure didn't settle, or rearranged the whole cell, and is left out. That near the valence-band top, and at so high a charge, (+3/+1) may not lie in the gap at all, given the error of the correction for the cell's size.", "These further numbers aren't settled. Another state at a charge of +3 isn't counted, since the whole cell rearranged. A state at a charge of 0 isn't counted, since a carrier might trap itself more deeply. If they are counted, then by r²SCAN's own states, at +3, +2, +1, 0, −1, −2 and −3, (+3/+1) lies 1.50 eV above the valence-band top, and the metastable (0/−1) lies 1.75 eV above the valence-band top. At a charge of 0 the search for a trapped hole found one that is bound by 1.52 eV, but only 24% of it lies on its leading atom. The distortion that traps the hole costs 0.83 eV, so that its light would peak at 2.51 eV."], "on_the_method": {"known_error": "This sort of defect wasn't checked systematically, but donors' levels deeper than 0.1 eV were 0.4 eV from measured ones on average, and anion vacancies' 0.6 eV; formation energies were 0.5 eV off for Schottky and Frenkel pairs, nearly all in halides, and a like calculation of neutral oxygen vacancies was 0.8 eV off."}}, "run_times": {"this_property": ["Our DFT code, r²SCAN single point (16 atoms, 36 k-points): 9 s on 4 vCPUs (Intel Xeon).", "Our DFT code, HSE06 single point with band energies (16 atoms, 32 k-points, bands at 2 k-points): 55 s on 16 vCPUs (Intel Xeon).", "Our DFT code, r²SCAN single point with band energies (16 atoms, 72 k-points, bands at 4 k-points): 16 s on 4 vCPUs (Intel Xeon).", "Our DFT code, r²SCAN DFPT Γ-point phonons, permittivity and Born charges with their ground state (16 atoms, 36 k-points, further k-points of its own for the field's response): 52 s on 16 vCPUs (AMD EPYC).", "pydefect, finite-size charge corrections, 43 runs: 1 to 3 s each on 4 vCPUs (AMD EPYC), summing to 91 s.", "Its runs, timed or not, include those on the perfect crystal, and any on an element, but not those behind its hull of competing phases."]}}